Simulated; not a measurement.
{"formula": "Ca2ZrF8", "space_group": "I-42m", "property": "elastic stiffness", "method": {"name": "r²SCAN, from the stresses under strains of about 1% with the atoms relaxed, at 0 K", "program": "dft", "known_error": "In our tests of r²SCAN on semiconductors and insulators without moments, the bulk modulus was typically 6% from the measured one (167 crystals), and the shear modulus 4%, mostly too high (57)."}, "notes": ["The constants are the independent ones, in Voigt's notation, with x along a and y in the plane of a and b.", "The first three moduli are a polycrystal's, as Hill's means of Reuss's and Voigt's bounds, and they give the sound speeds and the Debye temperature. The hydrostatic bulk modulus is a single crystal's, in the limit of zero pressure. The minimum conductivity is Cahill's estimate of what vibrations alone would carry in the same solid fully disordered, at high temperature, and isn't the crystal's.", "An elastically stable crystal can still have unstable vibrations.", "The remaining notes are on the crystal's structure and ground state.", "The gap of a halide in r²SCAN is typically 25 to 35% too narrow, by our tests."], "values": {"bulk_modulus_GPa": 91.4, "shear_modulus_GPa": 30.7, "young_modulus_GPa": 82.8, "poisson_ratio": 0.35, "elastically_stable": true, "elastic_constants_GPa": {"C11": 114, "C12": 78.5, "C13": 69.3, "C33": 169, "C44": 26.2, "C66": 52.7}, "density_g_per_cm3": 3.54, "hydrostatic_bulk_modulus_GPa": 90.4, "bulk_modulus_bounds_GPa": [90.4, 92.3], "shear_modulus_bounds_GPa": [28.4, 33.0], "universal_anisotropy_index": 0.83, "bulk_over_shear_modulus": 2.98, "young_moduli_along_x_y_z_GPa": [55.9, 55.9, 119], "linear_compressibilities_along_x_y_z_per_TPa": [4.36, 4.36, 2.34], "longitudinal_sound_speed_km_per_s": 6.11, "transverse_sound_speed_km_per_s": 2.94, "mean_sound_speed_km_per_s": 3.31, "debye_temperature_K": 411, "minimum_lattice_thermal_conductivity_W_per_m_K": 1.2}, "structure": {"cell": {"a": 5.2, "c": 11.217}, "sites": [["Ca", "4e", 0, 0, 0.3274], ["Zr", "2a", 0, 0, 0], ["F", "8i", 0.1792, 0.1792, 0.1633], ["F", "8i", 0.2393, 0.2393, 0.4442]], "relaxed_in": "r²SCAN", "starting_structure": "a calculated one, made by putting other elements into a structure from the Materials Project or the Crystallography Open Database and relaxing it with the learned potential PET-OMat"}, "ground_state": {"method": "r²SCAN", "program": "dft", "energy_above_hull_meV_per_atom": 35, "magnetic_order": "none"}, "run_times": {"this_property": ["r²SCAN relaxation in a fixed cell for the elastic constants, 5 runs (11 atoms, 147 k-points): from 7 s (1 step) to 24 s (5 steps) on 4 vCPUs (AMD EPYC), summing to 89 s."]}}